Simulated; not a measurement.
{"material": "amorphous SiO₂/largely crystalline HfO₂ with an oxide layer of Po, at 10.9×10¹⁴ cations/cm²", "family": "thinner and thicker dipole layers between amorphous silica and largely crystalline hafnia", "design": {"dopant": "Po", "codopant": null, "share": 50, "cations": 12}, "added_cations_1e14_per_cm2": {"Po": 10.88}, "method": "Learned potentials made this structure. NEP89 quenched the two films, and PET-MAD relaxed them, and then, with every mass set to 25 u, melted the middle of the stack at 5000 K, held it at 3200 K for 4.5 ps, cooled it to 1400 K in 9 ps and then to 100 K, and relaxed it. r²SCAN at 500 eV (PAW, Γ point, dipole correction) then relaxed it for up to 12 steps, towards 0.12 eV/Å. Atoms tagged 0 stayed where the potentials put them, and those tagged 2 moved as one body. The undoped stacks' and crystalline oxides' values were calculated beforehand in the DFT code, with the same PAW files. A threshold shift is the vacuum step of a blank, which is the same stack with a layer of HfO₂, less this stack's. The blank's layer has as many cations as this one. What HSE06 adds to the blank is taken from a blank with eight. No cell was tested for whether bonds still join the silica to the hafnia.", "check_against_measurements": "At this dose the method failed its check. With La, Al and Y, mean shifts from the blank were 0.37 V off, where predicting no shift gives 0.29, though the three came out in the measured order. From the stack with no layer, which wasn't the check's zero, they were 0.20 V off. The measured values were interpolated or scaled from other doses, and the other elements and quantities are unchecked at this one. No measured shift was compared for Po.", "limits": "There is no silicon channel, gate metal or fixed charge, and the layer was put at the interface by hand. The potentials have no explicit long-range electrostatics. PET-MAD's energies favour large dipoles more than r²SCAN's do, so it probably exaggerates differences between layers. The slab's free faces can set its gap. The melt's height is fixed by an assumed volume for each oxide, which the added thickness mostly repeats.", "note": "This is one small glass. Its step scatters from glass to glass by 0.6 to 1.2 V, depending on the layer, so only the mean of many is a prediction. A state's shares are as the DFT code divides it among the atoms, and another division would give other shares.", "zero_of_the_shifts": "The blank only adds HfO₂ to HfO₂, which should shift nothing, yet its vacuum step lies 0.41 ± 0.05 V from that of the stack with no layer, for an unknown cause. So the zero of these shifts is unsure by about that much, and those from the blank were mostly more negative than the measured ones.", "threshold_shift_of_all_cells_V": {"mean": -0.994, "standard_error": 0.062, "cells": 125, "mean_from_the_stack_with_no_layer": -0.578}, "r2SCAN": {"vacuum_step_hafnia_less_silica_eV": 0.229, "slab_gap_eV": 2.379, "highest_filled_state_shares": {"Si": 0.0, "O": 0.94, "Hf": 0.05, "Po": 0.0}, "lowest_empty_state_shares": {"Si": 0.01, "O": 0.48, "Hf": 0.01, "Po": 0.5}, "threshold_shift_V": -2.141, "largest_force_left_eV_per_angstrom": 0.311, "dopants": {"Po": {"effective_coordination_number": 3.53, "oxygen_bond_angstrom": 2.066, "share_of_its_oxygens_on_Si": 0.18, "share_of_its_oxygens_on_Hf": 0.5}}, "Si_O_Si_bridges": 45, "oxygens_on_one_Si": 6, "O_O_bonds": 0}, "structure_from_the_learned_potentials": {"cell_angstrom": [10.5, 10.5, 31.0], "elements": "Si O Si O O O O O O Si O O O O Si Si O Si O Si O O O O Si O Si Si O O Si O O Si Si Si O O O Si O Si O O O Si Si Si Si O O O O O O O O O O O Si Si O O Si O O Si O O O O O O O Hf Hf O O Hf O O O Hf O O Hf O Hf O O Hf O Hf O O Hf Hf O O Hf O O Hf O O O O Hf Hf Hf O O O O O Hf O Hf O O O O O O O O Hf Hf O O O Hf Hf Hf O O O O O O Hf Hf O O O Po Po O Po O O Po Po Po O O O O Po O O O Po O O Po O Po O O Po O O O O O O O Po", "tags": "000101000011010100011110011110011111011001010010000110010001110111100011112121111121212121212111112212112121222211122122222112111221221212221222111111111111111111111111111111111111", "positions_angstrom": [[9.522, 5.212, 6.372], [1.116, 10.161, 7.583], [8.882, 2.516, 6.366], [5.053, 4.118, 12.531], [2.77, 6.05, 5.54], [0.1, 5.446, 15.311], [8.828, 3.955, 5.589], [6.67, 3.954, 8.938], [2.35, 8.626, 5.658], [1.227, 9.735, 5.993], [0.246, 7.124, 12.916], [8.827, 5.439, 12.387], [7.623, 1.512, 6.098], [4.103, 8.189, 10.061], [9.323, 7.994, 6.312], [3.407, 4.39, 9.114], [2.025, 3.406, 5.278], [4.542, 7.228, 8.823], [2.175, 1.933, 7.328], [2.934, 0.489, 11.155], [6.296, 2.028, 10.815], [0.729, 1.867, 9.444], [2.151, 1.842, 11.582], [5.944, 7.46, 8.004], [6.15, 8.318, 6.624], [4.265, 0.497, 12.101], [9.442, 6.958, 12.029], [10.408, 7.983, 9.37], [2.877, 0.44, 9.5], [8.635, 5.38, 7.74], [1.447, 2.0, 5.871], [7.401, 9.332, 10.394], [8.223, 2.862, 12.361], [2.835, 6.521, 13.556], [9.19, 4.004, 11.693], [1.277, 2.849, 10.658], [1.71, 0.561, 5.15], [4.292, 3.085, 9.457], [5.884, 8.566, 12.591], [3.375, 7.465, 6.108], [9.518, 6.581, 5.53], [7.645, 1.55, 11.574], [7.717, 8.217, 6.204], [4.317, 5.716, 9.425], [3.365, 7.484, 7.734], [2.111, 4.739, 6.254], [2.646, 8.105, 10.828], [8.258, 4.146, 8.715], [6.875, 0.624, 7.265], [3.033, 4.495, 7.549], [9.944, 7.774, 7.818], [2.686, 0.282, 14.747], [0.207, 3.468, 11.721], [5.924, 9.937, 6.717], [8.842, 2.826, 7.963], [9.982, 9.506, 9.74], [4.935, 7.755, 5.653], [0.576, 4.932, 6.752], [10.242, 9.147, 5.624], [1.476, 7.771, 9.741], [8.545, 10.222, 9.636], [5.823, 2.645, 9.393], [5.98, 1.523, 8.257], [9.615, 7.007, 10.411], [7.225, 9.18, 12.021], [8.916, 4.254, 10.142], [2.29, 9.524, 11.554], [1.67, 0.915, 8.48], [10.326, 1.927, 5.994], [8.086, 10.448, 8.11], [2.075, 4.129, 10.019], [2.837, 7.014, 12.007], [8.319, 2.491, 18.154], [6.678, 6.152, 20.338], [1.376, 4.632, 25.845], [9.512, 7.69, 18.446], [8.382, 6.077, 24.315], [6.644, 4.881, 14.531], [1.461, 8.969, 21.906], [10.224, 7.776, 21.711], [4.383, 1.465, 18.067], [2.841, 8.681, 19.786], [6.625, 2.241, 23.839], [9.872, 2.165, 21.716], [1.37, 2.189, 25.783], [8.521, 8.748, 21.933], [3.125, 3.484, 25.422], [1.407, 6.397, 22.161], [6.626, 3.491, 25.426], [2.196, 7.45, 14.728], [4.88, 9.883, 25.842], [3.272, 2.103, 21.685], [10.123, 7.484, 23.824], [3.066, 7.5, 21.639], [8.284, 1.059, 22.193], [8.38, 6.201, 22.221], [6.287, 2.396, 18.309], [9.848, 1.252, 18.015], [6.63, 10.211, 24.029], [8.382, 9.889, 25.84], [6.596, 2.287, 21.712], [3.13, 4.955, 24.03], [4.981, 8.801, 21.449], [6.853, 7.762, 21.645], [10.126, 10.21, 24.018], [10.207, 3.792, 20.422], [3.124, 2.234, 23.834], [8.318, 3.536, 21.971], [4.88, 0.826, 24.32], [10.129, 8.738, 25.408], [1.377, 0.823, 24.307], [10.118, 2.238, 23.828], [1.303, 1.282, 22.094], [4.757, 6.289, 22.155], [9.708, 6.554, 20.165], [8.378, 2.196, 25.791], [4.88, 6.074, 24.318], [10.165, 1.028, 20.04], [3.131, 8.736, 25.412], [6.64, 7.489, 23.833], [3.133, 7.483, 23.829], [3.131, 10.207, 24.021], [4.874, 4.635, 25.85], [0.587, 7.616, 17.233], [9.378, 5.356, 18.266], [1.379, 7.441, 25.777], [4.957, 1.1, 22.295], [1.375, 10.286, 20.34], [8.387, 4.98, 20.561], [8.389, 7.445, 25.79], [6.628, 4.962, 24.036], [4.808, 3.524, 21.657], [8.377, 0.83, 24.313], [1.378, 6.069, 24.311], [4.988, 5.054, 20.39], [4.872, 2.192, 25.795], [0.661, 2.871, 17.71], [4.884, 7.442, 25.788], [8.379, 4.64, 25.847], [10.128, 4.956, 24.026], [2.464, 3.371, 20.288], [6.634, 8.739, 25.418], [10.125, 3.485, 25.418], [1.38, 9.883, 25.832], [4.408, 6.54, 14.053], [6.582, 0.422, 17.474], [5.961, 5.848, 12.883], [5.603, 2.735, 14.321], [5.527, 0.477, 14.765], [5.004, 5.158, 16.713], [2.278, 5.002, 13.586], [4.8, 4.137, 18.466], [0.11, 7.5, 15.126], [4.181, 9.776, 13.838], [2.857, 7.59, 18.056], [9.177, 0.978, 16.011], [3.798, 3.114, 15.146], [7.466, 0.252, 12.547], [6.97, 8.716, 19.754], [2.857, 0.793, 16.937], [6.88, 5.458, 17.529], [1.274, 0.203, 18.202], [4.796, 7.021, 17.648], [5.274, 9.83, 19.623], [8.394, 8.122, 12.503], [3.551, 9.362, 17.112], [8.525, 4.916, 16.495], [3.323, 6.206, 19.953], [7.76, 10.066, 16.166], [6.75, 3.625, 20.016], [2.542, 5.009, 16.784], [1.765, 3.974, 15.262], [3.218, 0.614, 20.397], [8.699, 1.131, 10.422], [6.285, 1.124, 20.024], [8.69, 7.01, 16.286], [8.994, 9.6, 17.76], [0.033, 8.777, 19.782], [6.232, 3.07, 16.297], [1.171, 4.341, 19.093]]}, "structure_after_r2SCAN": {"cell_angstrom": [10.5, 10.5, 31.0], "elements": "Si O Si O O O O O O Si O O O O Si Si O Si O Si O O O O Si O Si Si O O Si O O Si Si Si O O O Si O Si O O O Si Si Si Si O O O O O O O O O O O Si Si O O Si O O Si O O O O O O O Hf Hf O O Hf O O O Hf O O Hf O Hf O O Hf O Hf O O Hf Hf O O Hf O O Hf O O O O Hf Hf Hf O O O O O Hf O Hf O O O O O O O O Hf Hf O O O Hf Hf Hf O O O O O O Hf Hf O O O Po Po O Po O O Po Po Po O O O O Po O O O Po O O Po O Po O O Po O O O O O O O Po", "tags": "000101000011010100011110011110011111011001010010000110010001110111100011112121111121212121212111112212112121222211122122222112111221221212221222111111111111111111111111111111111111", "positions_angstrom": [[9.522, 5.212, 6.372], [1.116, 10.161, 7.583], [8.882, 2.516, 6.366], [4.959, 4.285, 12.335], [2.77, 6.05, 5.54], [0.075, 5.584, 15.184], [8.828, 3.955, 5.589], [6.67, 3.954, 8.938], [2.35, 8.626, 5.658], [1.227, 9.735, 5.993], [0.218, 7.298, 12.866], [8.883, 5.479, 12.374], [7.623, 1.512, 6.098], [4.104, 8.222, 10.032], [9.323, 7.994, 6.312], [3.406, 4.397, 9.114], [2.025, 3.406, 5.278], [4.542, 7.228, 8.823], [2.175, 1.933, 7.328], [2.95, 0.526, 11.115], [6.299, 2.053, 10.822], [0.728, 1.869, 9.438], [2.178, 1.88, 11.549], [5.944, 7.46, 8.004], [6.15, 8.318, 6.624], [4.292, 0.516, 12.019], [9.428, 7.01, 12.007], [10.394, 8.012, 9.363], [2.901, 0.461, 9.464], [8.635, 5.38, 7.74], [1.447, 2.0, 5.871], [7.373, 9.393, 10.39], [8.229, 2.906, 12.348], [2.782, 6.65, 13.511], [9.204, 4.045, 11.687], [1.279, 2.867, 10.64], [1.71, 0.561, 5.15], [4.287, 3.088, 9.44], [5.828, 8.689, 12.594], [3.375, 7.465, 6.108], [9.518, 6.581, 5.53], [7.66, 1.59, 11.566], [7.717, 8.217, 6.204], [4.318, 5.724, 9.429], [3.365, 7.484, 7.734], [2.111, 4.739, 6.254], [2.631, 8.169, 10.78], [8.258, 4.146, 8.715], [6.875, 0.624, 7.265], [3.033, 4.495, 7.549], [9.944, 7.774, 7.818], [2.608, 0.538, 14.505], [0.207, 3.472, 11.704], [5.924, 9.937, 6.717], [8.842, 2.826, 7.963], [9.97, 9.535, 9.74], [4.935, 7.755, 5.653], [0.576, 4.932, 6.752], [10.242, 9.147, 5.624], [1.467, 7.816, 9.698], [8.537, 10.254, 9.638], [5.818, 2.65, 9.392], [5.98, 1.523, 8.257], [9.588, 7.04, 10.384], [7.188, 9.234, 12.015], [8.92, 4.281, 10.135], [2.264, 9.581, 11.506], [1.67, 0.915, 8.48], [10.326, 1.927, 5.994], [8.086, 10.448, 8.11], [2.06, 4.152, 9.996], [2.808, 7.086, 11.948], [8.294, 2.777, 17.888], [6.508, 6.181, 20.066], [1.25, 4.663, 25.562], [9.233, 7.899, 18.313], [8.256, 6.108, 24.032], [6.589, 5.097, 14.332], [1.374, 9.063, 21.624], [10.122, 7.902, 21.48], [4.422, 1.542, 17.794], [2.723, 8.796, 19.477], [6.499, 2.272, 23.556], [9.752, 2.252, 21.467], [1.244, 2.219, 25.5], [8.394, 8.82, 21.732], [2.999, 3.515, 25.139], [1.291, 6.468, 21.814], [6.5, 3.522, 25.143], [2.171, 7.603, 14.67], [4.754, 9.913, 25.559], [3.179, 2.149, 21.414], [9.997, 7.515, 23.541], [2.927, 7.574, 21.341], [8.191, 1.112, 21.898], [8.204, 6.229, 21.95], [6.236, 2.511, 18.062], [9.842, 1.542, 17.764], [6.504, 10.242, 23.746], [8.256, 9.92, 25.557], [6.488, 2.305, 21.456], [3.004, 4.986, 23.747], [4.995, 8.843, 21.022], [6.794, 7.781, 21.386], [10.0, 10.241, 23.735], [10.147, 3.951, 20.232], [2.998, 2.265, 23.551], [8.192, 3.588, 21.687], [4.754, 0.856, 24.037], [10.004, 8.769, 25.125], [1.251, 0.853, 24.024], [9.992, 2.269, 23.545], [1.196, 1.349, 21.785], [4.582, 6.347, 21.854], [9.506, 6.707, 19.954], [8.252, 2.227, 25.508], [4.754, 6.104, 24.036], [10.076, 1.194, 19.737], [3.005, 8.767, 25.129], [6.514, 7.52, 23.55], [3.007, 7.513, 23.546], [3.006, 10.238, 23.738], [4.748, 4.665, 25.567], [0.429, 7.682, 17.161], [9.29, 5.532, 18.024], [1.253, 7.472, 25.494], [4.846, 1.11, 21.982], [1.289, 10.405, 20.058], [8.241, 5.037, 20.289], [8.263, 7.476, 25.507], [6.503, 4.992, 23.753], [4.718, 3.557, 21.438], [8.251, 0.86, 24.03], [1.253, 6.099, 24.028], [4.816, 5.091, 20.176], [4.746, 2.222, 25.513], [0.675, 3.12, 17.531], [4.759, 7.473, 25.505], [8.253, 4.67, 25.564], [10.002, 4.986, 23.743], [2.444, 3.561, 20.066], [6.509, 8.77, 25.135], [9.999, 3.516, 25.135], [1.254, 9.913, 25.55], [4.374, 6.675, 13.952], [6.692, 0.57, 17.222], [5.85, 5.987, 12.714], [5.497, 2.904, 14.186], [5.455, 0.694, 14.641], [4.963, 5.394, 16.552], [2.224, 5.138, 13.531], [4.73, 4.264, 18.194], [0.044, 7.651, 15.088], [4.121, 9.934, 13.83], [2.741, 7.772, 17.74], [9.217, 1.326, 15.709], [3.732, 3.302, 15.032], [7.509, 0.294, 12.548], [7.123, 8.676, 19.346], [2.812, 0.99, 16.74], [6.837, 5.674, 17.299], [1.2, 0.356, 17.9], [4.726, 7.241, 17.424], [5.406, 9.838, 19.248], [8.304, 8.111, 12.462], [3.465, 9.552, 16.768], [8.447, 5.049, 16.289], [3.161, 6.291, 19.621], [7.853, 10.381, 15.82], [6.61, 3.672, 19.769], [2.502, 5.255, 16.629], [1.685, 4.154, 15.207], [3.104, 0.75, 20.033], [8.696, 1.174, 10.4], [6.304, 1.136, 19.734], [8.585, 7.136, 15.927], [9.058, 9.785, 17.329], [-0.15, 8.94, 19.557], [6.246, 3.222, 16.059], [1.117, 4.591, 19.002]]}, "run_times": ["melt and quench of 2 cells with the learned potential PET-MAD, 64 runs (180 atoms): 2,282 to 5,614 s each on 4 vCPUs (AMD EPYC, Intel Xeon).", "r²SCAN relaxation, 125 runs (180 atoms): 620 to 2,383 s each on 16 vCPUs (AMD EPYC, Intel Xeon).", "HSE06 single point, 4 runs (180 atoms): 995 to 1,113 s each on 16 vCPUs (AMD EPYC)."]}